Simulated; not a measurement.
{"formula": "CdSc2S4", "space_group": "Fd-3m", "property": "relaxed structure and ground state", "method": {"name": "r²SCAN", "program": "dft", "in_general": "The crystal is relaxed with density functional theory in a plane-wave PAW code, using r²SCAN, a meta-GGA functional, with spin. DFT starts from a learned potential's guess (PET-MAD or PET-OMat) where that lies near the starting structure, and from the starting structure too where the guess goes far. A few collinear magnetic orders are tried wherever a moment survives, and the relaxation keeps the starting symmetry unless such an order lowers it. All this is at 0 K, for perfectly ordered crystals, without zero-point energy, spin–orbit coupling, a Hubbard U or long-range dispersion forces."}, "values": {"volume_Å3_per_atom": 22.33, "density_g_per_cm3": 3.51, "formation_energy_eV_per_atom": -1.822, "cohesive_energy_eV_per_atom": 4.81, "band_gap_eV": 1.36, "least_direct_gap_eV": 1.36, "magnetic_order": "none"}, "structure": {"origin_choice": 2, "cell": {"a": 10.774}, "sites": [["Cd", "8a", 0.125, 0.125, 0.125], ["Sc", "16d", 0.5, 0.5, 0.5], ["S", "32e", 0.2603, 0.2603, 0.2603]], "relaxed_in": "r²SCAN", "starting_structure": "a calculated one from the Materials Project", "before_relaxation": {"space_group": "Fd-3m", "origin_choice": 2, "cell": {"a": 10.79}, "sites": [["Cd", "8a", 0.125, 0.125, 0.125], ["Sc", "16d", 0.5, 0.5, 0.5], ["S", "32e", 0.2603, 0.2603, 0.2603]]}}, "notes_on_the_results": {"notes": ["Relaxed CdSc₂S₄: space group Fd-3m, 14 atoms in the primitive cell, 22.33 Å³ per atom, 3.51 g/cm³", "Neighbours: Cd has 4 S at 2.52 Å [CdS₄ tetrahedron]. Sc has 6 S at 2.59 Å [ScS₆ octahedron, angles 85 to 95°]. S has 1 Cd at 2.52 Å and 3 Sc at 2.59 Å. The shortest Sc–Sc distance is 3.81 Å.", "Formation energy: −1.822 eV per atom, from hcp Cd (space group P6_3/mmc), hcp Sc (space group P6_3/mmc, ferromagnetic in r²SCAN, unlike the real metal; the moments lower it by about 40 meV per atom) and orthorhombic S₈ (space group Fddd).", "Magnetism: no moments survive from a start with parallel spins.", "Band gap (r²SCAN): 1.36 eV, direct, at Γ."]}, "run_times": {"this_calculation": ["r²SCAN single point, 2 runs (14 atoms): 9 s (3×3×3 k-mesh, spin-polarised) and 9 s (5×5×5 k-mesh) on 4 vCPUs (AMD EPYC).", "r²SCAN relaxation (14 atoms, 3×3×3 k-mesh, 3 steps): 8 s on 4 vCPUs (AMD EPYC).", "r²SCAN single point with band energies, 2 runs (14 atoms, 3×3×3 k-mesh): 7 s (bands at 2 k-points) and 12 s (bands at 20 k-points) on 4 vCPUs (AMD EPYC).", "Together these used 3.0 vCPU-minutes."]}}